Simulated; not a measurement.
{"formula": "Ho2CuGe4O12", "space_group": "P-1", "property": "dielectric response", "method": {"name": "r²SCAN finite displacements for the vibrations and the Born charges, by forces and Berry phases, and HSE06 perturbation theory for the electronic permittivity, at 0 K, in its magnetic order", "program": "our DFT code", "known_error": "In our tests of this method on magnetic insulators in which HSE06 gave a value, most of them with a U, the electronic permittivity was typically 5% from the measured one (12 crystals, whose mean errors reached 10%), and the static one typically 7% (15, many measured at room temperature, whose mean errors reached 21%), but no tested crystal had 4f in the core."}, "notes": ["Perturbation theory here doesn't take r²SCAN with spin, so the electronic permittivity is HSE06's, on the same structure.", "The indices and the reflectance, at normal incidence, hold well below the gap and above the vibrations, and the polarisability is by Clausius and Mossotti's relation. A single permittivity is a mean over directions, and the single index and the reflectance follow from the mean electronic permittivity. The principal indices are listed lowest first, and the birefringence is their spread.", "Tensors have x along a and y in the plane of a and b, and a Born tensor is that of the atom at its site's listed position, with a row for each direction of the field. An element's sites are numbered in the structure's order.", "The listed frequencies are harmonic, at Γ and transverse, with each degenerate set given once. Stability away from Γ wasn't calculated.", "The remaining notes are on the crystal's structure and ground state.", "Ho is calculated as trivalent, with its 4f electrons held in the core, so their moment and levels are left out. Its PAW file is pslibrary's, regenerated with an added f projector that was set by agreement with VASP.", "r²SCAN can choose the wrong magnetic order, or give one to a crystal that really has none."], "caution": "The crystal's structure or ground state is in some doubt; see the notes after the results.", "values": {"static_permittivity": 8.2, "electronic_permittivity": 3.23, "ionic_permittivity": 4.97, "refractive_index": 1.8, "principal_refractive_indices": [1.756, 1.808, 1.826], "birefringence": 0.07, "reflectance_below_the_gap": 0.081, "electronic_polarisability_Å3_per_formula_unit": 25.3, "static_permittivity_tensor": [[8.35, 0.86, 0.4], [0.86, 8.81, 0.2], [0.4, 0.2, 7.44]], "electronic_permittivity_tensor": [[3.15, -0.09, 0.01], [-0.09, 3.22, -0.03], [0.01, -0.03, 3.32]], "born_charges_e": [{"site": "Ho", "mean": 3.85, "tensor": [[3.61, 0.04, 0.05], [0.08, 4.0, 0.02], [0.2, 0.05, 3.93]]}, {"site": "Cu", "mean": 1.92, "tensor": [[2.07, -0.47, -0.06], [-0.59, 1.51, -0.08], [-0.11, -0.15, 2.19]]}, {"site": "Ge1", "mean": 3.42, "tensor": [[3.08, -0.08, 0.28], [-0.2, 3.72, -0.47], [-0.02, -0.15, 3.47]]}, {"site": "Ge2", "mean": 3.48, "tensor": [[3.35, -0.11, -0.28], [0.14, 3.5, 0.32], [-0.03, 0.1, 3.59]]}, {"site": "O1", "mean": -2.04, "tensor": [[-1.99, -0.34, -0.7], [-0.37, -2.19, 0.17], [-0.6, 0.28, -1.94]]}, {"site": "O2", "mean": -2.11, "tensor": [[-2.19, -0.06, 0.84], [-0.13, -2.07, -0.15], [0.76, -0.29, -2.07]]}, {"site": "O3", "mean": -1.87, "tensor": [[-1.93, 0.6, 0.1], [0.72, -1.84, -0.06], [0.08, -0.12, -1.85]]}, {"site": "O4", "mean": -1.89, "tensor": [[-2.02, 0.76, 0.01], [0.79, -1.74, 0.02], [-0.02, 0.07, -1.91]]}, {"site": "O5", "mean": -1.79, "tensor": [[-1.37, -0.04, -0.03], [-0.06, -1.26, 0.07], [-0.03, 0.08, -2.74]]}, {"site": "O6", "mean": -2.0, "tensor": [[-1.56, -0.53, -0.24], [-0.66, -2.88, 0.11], [-0.28, 0.06, -1.56]]}], "infrared_active_frequencies_cm-1": [89, 129, 138, 148, 184, 198, 214, 227, 230, 247, 260, 273, 285, 314, 329, 391, 418, 451, 490, 545, 562, 736, 760, 772, 805, 858, 881], "permittivity_that_each_adds": [0.01, 0.16, 0.08, 0.21, 0.58, 0.17, 0.13, 0.39, 0.41, 0.17, 0.32, 0.06, 0.13, 0.1, 0.06, 0.15, 0.45, 0.49, 0.07, 0.1, 0.02, 0.2, 0.24, 0.19, 0.0, 0.04, 0.03], "other_optical_frequencies_cm-1": [77, 107, 114, 125, 130, 151, 167, 196, 220, 237, 266, 272, 300, 309, 360, 399, 407, 432, 488, 544, 562, 746, 776, 794, 832, 849, 888], "highest_polar_longitudinal_frequency_cm-1": 908}, "structure": {"cell": {"a": 4.922, "b": 7.168, "c": 7.874, "alpha": 66.52, "beta": 87.27, "gamma": 77.44}, "sites": [["Ho", "2i", 0.0471, 0.7687, 0.453], ["Cu", "1a", 0, 0, 0], ["Ge", "2i", 0.42, 0.3823, 0.7941], ["Ge", "2i", 0.4611, 0.1654, 0.2238], ["O", "2i", 0.2174, 0.4229, 0.6042], ["O", "2i", 0.2268, 0.065, 0.3895], ["O", "2i", 0.2479, 0.0093, 0.7969], ["O", "2i", 0.2525, 0.7735, 0.1931], ["O", "2i", 0.2669, 0.3038, 0.0103], ["O", "2i", 0.4111, 0.6565, 0.7129]], "relaxed_in": "r²SCAN", "starting_structure": "a measured one from the Crystallography Open Database"}, "ground_state": {"method": "r²SCAN", "program": "our DFT code", "energy_above_hull_meV_per_atom": 27, "magnetic_order_without_4f_moments": "ferromagnetic", "kind_of_order_is_decided_in_this_method": false}, "notes_on_the_results": {"notes": ["Of the 4.97 that the ions add to the mean permittivity, 0.58 comes from the vibration at 184 cm⁻¹ (kinetic energy 54% O, 17% Cu, 15% Ho and 14% Ge), 0.49 from that at 451 cm⁻¹ (78% O and 15% Ge) and 0.45 from that at 418 cm⁻¹ (81% O and 15% Ge). The lowest vibration that adds 0.1 or more is at 129 cm⁻¹ (44% Ho, 28% Ge and 25% O), and adds 0.16. The polar vibrations' mean frequency, weighted by what each adds and taken over inverse squares, is 245 cm⁻¹.", "The lowest optical vibration's kinetic energy is 46% Ho, 33% Ge and 21% O, and the highest one's 97% O.", "The structure's symmetry forbids piezoelectricity.", "For comparison, the crystal was relaxed again and calculated wholly in PBEsol, with a U of 7 eV on Cu. Its volume there is 0.4% smaller. Its gap on the k-mesh is then 2.22 eV. That gives a mean electronic permittivity of 3.75 and a static one of 9.19, with the lowest vibration at 79 cm⁻¹. That relaxation, and any run in PBEsol with phonons or Berry phases, count in this record's times, but not in its values.", "The remaining notes are on the crystal's structure and ground state.", "The magnetic order is undecided, since the lowest states are too close to rank with confidence.", "The gap depends on the order: in r²SCAN and on the same k-points, another state, with opposed spins and no net moment, has a gap that is 0.08 eV wider.", "Without a U, the gap in r²SCAN of a compound with moments on an open d shell can be several times too narrow."]}, "run_times": {"this_property": ["Our DFT code, r²SCAN finite-difference Γ-point phonons with their ground state (19 atoms, 72 k-points, spin-polarised): 14 min on 16 vCPUs (AMD EPYC).", "Our DFT code, r²SCAN single point with Berry-phase polarisation, 58 runs (19 atoms, 96 k-points, spin-polarised): 14 to 77 s each on 16 vCPUs, summing to 31 min.", "Our DFT code, HSE06 single point (19 atoms, 24 k-points, spin-polarised): 2.4 min on 16 vCPUs (AMD EPYC).", "Our DFT code, HSE06 DFPT permittivity and Born charges with their ground state (19 atoms, 24 k-points, spin-polarised): 11 min on 32 vCPUs (Intel Xeon).", "Our DFT code, PBEsol+U single point, 4 runs (19 atoms, spin-polarised): from 15 s (24 k-points, light settings) to 34 s (45 k-points) on 4 vCPUs (AMD EPYC), summing to 94 s.", "Our DFT code, PBEsol+U single point (19 atoms, 160 k-points, spin-polarised): 38 s on 16 vCPUs (AMD EPYC).", "Our DFT code, PBEsol+U search for the lowest filling of the orbitals, 2 runs (19 atoms, 12 k-points, spin-polarised, light settings): 12 s each on 4 vCPUs (AMD EPYC).", "Our DFT code, PBEsol+U relaxation (19 atoms, 45 k-points, spin-polarised, 9 steps): 1.7 min on 16 vCPUs (AMD EPYC).", "Our DFT code, PBEsol+U single point with band energies, 3 runs (19 atoms, 160 k-points, spin-polarised): from 43 s (bands at 15 k-points) to 53 s (bands at 66 k-points) on 16 vCPUs (AMD EPYC), summing to 2.5 min.", "Our DFT code, PBEsol+U DFPT Γ-point phonons, permittivity and Born charges with their ground state (19 atoms, 72 k-points, 288-point k-mesh for the field's response in a reduced basis, spin-polarised): 24 min on 32 vCPUs (Intel Xeon).", "Together these used 33 vCPU-hours."]}}